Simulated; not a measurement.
{"title": "First ligand exchange, on hydroxylated monoclinic HfO₂(-111), with 2.3 terminal OH and 2.3 bridging OH per nm²: WF₆ binds at O–H and loses F as HF", "sort": "first ligand exchange", "process": "Steps of this sort occur in a precursor's half-cycle of atomic layer deposition. These molecules and this surface are one of many combinations that were calculated for comparison, and need not be a working process.", "equation": "O–H* + WF₆ → O–WF₅* + HF", "notation": "A star marks what is bound to the surface.", "surface": "hydroxylated monoclinic HfO₂(-111), with 2.3 terminal OH and 2.3 bridging OH per nm²", "molecules": ["WF₆, tungsten hexafluoride", "HF, hydrogen fluoride"], "series": [{"series": "on several surfaces: WF₆ binds at X–H and loses F as HF", "what_changes": "the surface", "here": "hydroxylated monoclinic HfO₂(-111), with 2.3 terminal OH and 2.3 bridging OH per nm²"}, {"series": "on hydroxylated monoclinic HfO₂(-111), with 2.3 terminal OH and 2.3 bridging OH per nm²: MF₆ binds at O–H and loses F as HF", "what_changes": "the central atom M", "here": "W"}, {"series": "on hydroxylated monoclinic HfO₂(-111), with 2.3 terminal OH and 2.3 bridging OH per nm²: WL₆ binds at O–H and loses L as HL", "what_changes": "the ligand L", "here": "F"}, {"series": "on hydroxylated monoclinic HfO₂(-111), with 2.3 terminal OH and 2.3 bridging OH per nm²: WF₆ loses one F after another, the first as it arrives from the gas", "what_changes": "the number of ligands already lost", "here": 0}], "method": {"slab": "The slab was cut from the bulk crystal, with 3 trilayers, of which the lowest is held. Water was split on it, at places that were sought with the learned potential PET-MAD and ranked in r²SCAN+rVV10. Its back has the same ending, which is held too. The cell has r²SCAN+rVV10's own lattice constants. A terminal OH can lean over to bridge two Hf at almost no change of energy, so an adsorbate can move it. On the like face of ZrO₂ every OH is bridging. For this record DFT relaxed all but the 45 held atoms of the slab's 126 (Hf₃₆H₁₂O₇₈), in a periodic cell of 11.87 by 12.09 Å at 114° (1.31 nm²) that is 27.5 Å high.", "dft": "Plane-wave PAW DFT in our DFT code, with a cutoff of 570 eV (around which the plane waves fade out), the Γ point alone, Gaussian smearing of 0.01 eV and a dipole correction. Each gas is one molecule in a box, at the same cutoff. Structures were converged on r²SCAN+rVV10's own forces, to 0.03 eV/Å unless a doubt says otherwise, by our optimiser, in which a learned potential only chooses the next point. Each energy is then a single point with a search for lower electronic states, magnetic ones included. The values in HSE06-D3(BJ), rev-vdW-DF2, RPBE and ωB97M-V are such single points on r²SCAN+rVV10's structures, and not those methods' own minima or saddles. RPBE has no dispersion term, so can put a state that dispersion binds, as it does a large adsorbed molecule, far too high.", "search": "Paths were searched with the potential PET-MAD (PET-MAD-S 1.6, learned from r²SCAN without spin), with D3(BJ) added. From 26 choices of reacting atoms it relaxed 224 poses with the bonds half made, tried to climb from 33 of them to saddles, and drove the bonds from 20 other starts, and found 13 paths, repeats included. The choices were of these sorts: at an OH bonded to one Hf, with that group's own hydrogen; at an OH bonded to two Hf, with that group's own hydrogen; at an OH bonded to two Hf, with the proton of a neighbour, an OH bonded to one Hf; at an OH bonded to one Hf, with the proton of a neighbour, an OH bonded to two Hf; at an O atom bonded to three Hf, with the proton of a neighbour, an OH bonded to two Hf; at an O atom bonded to three Hf, with the proton of a neighbour, an OH bonded to one Hf; at an OH bonded to one Hf, with that group's own hydrogen, from a start that also touches an O atom bonded to three Hf; at an OH bonded to two Hf, with that group's own hydrogen, from a start that also touches an OH bonded to one Hf; and 2 more. A second learned potential made 170 further searches for saddles and relaxed 200 poses of the adsorbed gas. The path that is given began as the second potential's proposal. 5 of the lowest paths were then tried in DFT. The record gives one that runs downhill from the gas if there is one, and otherwise the lowest, preferring those without side reactions. Each saddle has a negative curvature in DFT, and was followed down on both sides. A lower path, or another reaction altogether, may exist. Any barrier between the gas and the path's start wasn't searched for in DFT.", "zero_point_terms": "They are harmonic, from the vibrations of 13 atoms at and around the reacting bonds, with all the others held. Each is for r²SCAN+rVV10's own states, and needn't suit a method whose value is between others.", "warnings": "The optimiser's points go through the program's interface for dynamics, which can warn of a trajectory's energy whenever the search jumps to an unrelated structure. A real change of electronic state at a given structure shows against its single point, and is then listed as a doubt."}, "known_errors": ["This sort of step missed our check against measurements. Against 4 measured apparent activation energies, of silanes with silica's OH and of water with Al–CH₃, with zero-point terms added, r²SCAN+rVV10 was off by 0.27 eV on average (31% of their mean size), and too low in 2. On the same structures the error was 0.26 eV (30%) in HSE06-D3(BJ), 0.28 eV (33%) in rev-vdW-DF2, 0.48 eV (56%) in RPBE. Of 5 differences over 0.3 eV between those cases, r²SCAN+rVV10 had the right sign in 3, and was off by 0.45 eV (55%) on average. One reference was measured in supercritical CO₂, and one is our slope through two measured rates. No barrier of a metal precursor, or on a nitride, was checked. As a rough test of energies, one molecule's ligand exchanges in r²SCAN+rVV10 released this share of a whole cycle's measured heat, which includes the film's condensation: 72% for Al₂O₃.", "In 97 random steps of this kind, searched with one potential, a second search with twice the tries found a path more than 0.1 eV lower, or one with no barrier, in 16, where barriers averaged 0.9 eV. Three slower ones hadn't ended, and neither search can find a mechanism that wasn't among its routes.", "On our structures, mostly of non-metals, VASP's single points repeated 133 of r²SCAN+rVV10's barriers to 0.008 eV on average (1% of their mean size), and 159 reaction energies to 0.012 eV (1%). A finer k-mesh moved such values by under 0.01 eV on average (under 1%), and by 0.17 eV at most.", "Energies are electronic ones, extrapolated to no smearing, with no zero-point, thermal or entropy terms and no spin–orbit coupling. They hold for this slab and coverage, and the slab's size wasn't varied for this case."], "doubts": ["Some of these results are doubtful; see the notes after them."], "reacting_bonds": {"site_and_mechanism": "at an O atom bonded to three Hf, with the proton of a neighbour, an OH bonded to one Hf", "bonds_to_form": ["H124–F128", "W127–O109"], "bonds_to_break": ["O121–H124"], "bonds_free_to_break_or_stay": ["W127–F128"]}, "outcome": "One saddle was found on the path.", "values": [{"quantity": "barrier", "definition": "The energy of the saddle less that of the path's start.", "eV": {"r²SCAN+rVV10": 1.05, "HSE06-D3(BJ)": 0.9, "rev-vdW-DF2": 0.88, "RPBE": 0.38, "ωB97M-V": 1.15}, "agreement": "The slab's 4 methods with dispersion span 0.27 eV, or 26% of r²SCAN+rVV10's value.", "zero_point_term_to_add_eV": {"r²SCAN+rVV10": -0.09}}, {"quantity": "saddle's energy from the gas", "definition": "The energy of the saddle less that of the reactants apart. It's negative where the saddle lies below the gas's level.", "eV": {"r²SCAN+rVV10": -1.78, "HSE06-D3(BJ)": -1.71, "rev-vdW-DF2": -1.17, "RPBE": 0.19, "ωB97M-V": -1.71}, "agreement": "The slab's 4 methods with dispersion agree on the sign, and span 0.61 eV, or 34% of r²SCAN+rVV10's value. RPBE, without dispersion, has the opposite sign to r²SCAN+rVV10.", "zero_point_term_to_add_eV": {"r²SCAN+rVV10": 0.01}}, {"quantity": "reverse barrier", "definition": "The energy of the saddle less that of the path's end.", "eV": {"r²SCAN+rVV10": 0.4, "HSE06-D3(BJ)": 0.43, "rev-vdW-DF2": 0.41, "RPBE": 0.34, "ωB97M-V": 0.49}, "agreement": "The slab's 4 methods with dispersion span 0.09 eV, or 22% of r²SCAN+rVV10's value.", "zero_point_term_to_add_eV": {"r²SCAN+rVV10": 0.0}}, {"quantity": "adsorption energy", "definition": "The energy of the path's start less that of the reactants apart. It's negative where the gas binds, before it reacts. Only places near the reacting sites were searched.", "eV": {"r²SCAN+rVV10": -2.84, "HSE06-D3(BJ)": -2.61, "rev-vdW-DF2": -2.05, "RPBE": -0.19, "ωB97M-V": -2.86}, "agreement": "The slab's 4 methods with dispersion agree on the sign, and span 0.81 eV, or 29% of r²SCAN+rVV10's value. RPBE, without dispersion, has the same sign as r²SCAN+rVV10.", "zero_point_term_to_add_eV": {"r²SCAN+rVV10": 0.1}}, {"quantity": "reaction energy, with further reactions", "definition": "The energy of the products apart less that of the reactants apart. It's negative where the step releases energy. The surface after was relaxed from this path's end, and may not be in its lowest form. It isn't that of the equation as written, since other bonds have changed too (in the surface after the step, Hf100–F131 and O121–W127 formed, and W127–F131 lengthened by over a fifth).", "eV": {"r²SCAN+rVV10": -2.16, "HSE06-D3(BJ)": -2.3, "rev-vdW-DF2": -1.65, "RPBE": -0.65, "ωB97M-V": -2.36}, "agreement": "The slab's 4 methods with dispersion agree on the sign, and span 0.71 eV, or 33% of r²SCAN+rVV10's value. RPBE, without dispersion, has the same sign as r²SCAN+rVV10.", "zero_point_term_to_add_eV": {"r²SCAN+rVV10": -0.05}}, {"quantity": "reaction energy to the lowest product found", "definition": "The same equation's energy, to the lowest product of a separate search over sites and conformers, which a learned potential proposed and DFT relaxed. No path to that product was calculated. This case's series take this value. Its route or site, before it relaxed: at an O atom bonded to three Hf, with the proton of a neighbour, an OH bonded to one Hf. In it O109 is bonded to W127, Hf97, Hf100 and Hf107; O121 is bonded to W127; W127 is bonded to O121, F130, F128, O109, F131, F132 and F133.", "eV": {"r²SCAN+rVV10": -2.3, "HSE06-D3(BJ)": -2.43, "rev-vdW-DF2": -1.8, "RPBE": -0.74, "ωB97M-V": -2.45}, "agreement": "The slab's 4 methods with dispersion agree on the sign, and span 0.65 eV, or 28% of r²SCAN+rVV10's value. RPBE, without dispersion, has the same sign as r²SCAN+rVV10."}, {"quantity": "reaction energy before anything leaves", "definition": "The energy of the path's end less that of the reactants apart.", "eV": {"r²SCAN+rVV10": -2.18, "HSE06-D3(BJ)": -2.14, "rev-vdW-DF2": -1.58, "RPBE": -0.15, "ωB97M-V": -2.21}, "agreement": "The slab's 4 methods with dispersion agree on the sign, and span 0.63 eV, or 29% of r²SCAN+rVV10's value. RPBE, without dispersion, has the same sign as r²SCAN+rVV10.", "zero_point_term_to_add_eV": {"r²SCAN+rVV10": 0.01}}, {"quantity": "desorption energy of what leaves, with further reactions", "definition": "The energy of the products apart less that of the path's end. It includes the surface's relaxation afterwards, and no barrier to it was searched for. It isn't that of the equation as written, since other bonds have changed too (in the surface after the step, Hf100–F131 and O121–W127 formed, and W127–F131 lengthened by over a fifth).", "eV": {"r²SCAN+rVV10": 0.02, "HSE06-D3(BJ)": -0.16, "rev-vdW-DF2": -0.07, "RPBE": -0.5, "ωB97M-V": -0.15}, "agreement": "The slab's 4 methods with dispersion lie on both sides of zero, and span 0.18 eV.", "zero_point_term_to_add_eV": {"r²SCAN+rVV10": -0.06}}], "rate_constants": {"about": "log₁₀ of rates in s⁻¹ over one saddle at one site, by harmonic transition-state theory. Each takes its method's energies, and r²SCAN+rVV10's quantum vibrations of the atoms that the zero-point terms cover, with those under 50 cm⁻¹ raised to that. The spread is that of the methods with dispersion. It isn't the whole error, since tunnelling, other paths, anharmonic motion and the other atoms' entropy are left out. None is given where a barrier is too low for the theory, or from a molecule that the method binds by under 3kT. They haven't been checked against measurements, and aren't rates of growth or etching.", "tables": [{"of": "From the path's start over the saddle. The molecule can desorb instead, so this doesn't rank gases by how readily they react.", "rates": [{"celsius": 100, "log10_per_second": {"r²SCAN+rVV10": 0.0, "HSE06-D3(BJ)": 2.2, "rev-vdW-DF2": 2.5, "RPBE": null, "ωB97M-V": -1.3}, "spread_in_decades": 3.8}, {"celsius": 200, "log10_per_second": {"r²SCAN+rVV10": 2.9, "HSE06-D3(BJ)": 4.5, "rev-vdW-DF2": 4.8, "RPBE": null, "ωB97M-V": 1.8}, "spread_in_decades": 3.0}, {"celsius": 300, "log10_per_second": {"r²SCAN+rVV10": 4.7, "HSE06-D3(BJ)": 6.1, "rev-vdW-DF2": 6.3, "RPBE": null, "ωB97M-V": 3.9}, "spread_in_decades": 2.4}, {"celsius": 400, "log10_per_second": {"r²SCAN+rVV10": 6.0, "HSE06-D3(BJ)": 7.2, "rev-vdW-DF2": 7.3, "RPBE": null, "ωB97M-V": 5.3}, "spread_in_decades": 2.0}]}]}, "notes": ["O121–H124 parted between intermediate 1 and the path's end, along a rough scan that rose by 0.01 eV at most and stayed below the highest saddle.", "Where two minima follow each other on the path, the saddle between them wasn't located. They can differ in conformation or in bonding."], "states": {"about": "All of these are r²SCAN+rVV10's, unless a key names another method. An atom's number is its place in the cell, and a bonded neighbour is any atom within about 1.3 times the sum of the covalent radii, which at a saddle can be a mere contact. Energies count from the surface before the step, with any arriving gas far away. An imaginary wavenumber is from DFT's curvature along a direction that the optimiser's model gave, so its size is a lower limit. Stiff vibrations are the harmonic ones above 1300 cm⁻¹, of the atoms around the reacting bonds alone. A slab's gap and edges are those of the whole thin slab at its k-points, surface states and underside included, so they aren't the material's own. Where a molecule has no bound empty level, its LUMO is a state of its box. The dipole is the whole cell's, and is positive where its positive end is on top.", "in_order": [{"state": "the surface before the step", "is": "a minimum", "lengths_Å": {"O121–H124": 0.96}, "stiff_vibrations_per_cm": [3842], "bonded_neighbours_Å": {"O109": "Hf107 2.15, Hf100 2.16, Hf97 2.19", "O121": "H124 0.96, Hf97 2.03", "H124": "O121 0.96"}, "bader_charges_e": {"O109": -1.38, "O121": -1.25, "H124": 0.57}, "gap_eV": {"r²SCAN+rVV10": 4.86, "HSE06-D3(BJ)": 5.98}, "band_edges_from_the_vacuum_eV": {"r²SCAN+rVV10": {"highest_filled": -7.01, "lowest_empty": -2.15}, "HSE06-D3(BJ)": {"highest_filled": -7.74, "lowest_empty": -1.76}}, "dipole_e_Å": 0.01}, {"state": "the arriving gas", "is": "a molecule of WF₆", "lengths_Å": {"W127–F128": 1.84}, "bonded_neighbours_Å": {"W127": "F133 1.84, F132 1.84, F131 1.84, F128 1.84, F129 1.84, F130 1.84", "F128": "W127 1.84"}, "bader_charges_e": {"W127": 3.51, "F128": -0.58}, "homo_lumo_gap_eV": {"r²SCAN+rVV10": 5.94, "HSE06-D3(BJ)": 7.39}}, {"state": "the path's start", "is": "a minimum", "energy_eV": -2.84, "lengths_Å": {"H124–F128": 2.31, "W127–O109": 1.97, "O121–H124": 0.97, "W127–F128": 2.14}, "stiff_vibrations_per_cm": [3763], "bonded_neighbours_Å": {"O109": "W127 1.97, Hf107 2.28, Hf97 2.34, Hf100 2.37", "O121": "H124 0.97, W127 2.02, Hf97 2.26", "H124": "O121 0.97", "W127": "F129 1.85, F130 1.86, F132 1.87, F133 2.04, F131 2.06, F128 2.14, O109 1.97, O121 2.02", "F128": "Hf107 2.08, W127 2.14"}, "bader_charges_e": {"O109": -1.26, "O121": -1.18, "H124": 0.62, "W127": 3.39, "F128": -0.72, "sum over the atoms from the gas": -0.52}, "gap_eV": {"r²SCAN+rVV10": 2.53, "HSE06-D3(BJ)": 3.6}, "dipole_e_Å": -0.32, "other_bonds_since_the_reactants": "Hf97–F133, Hf100–F131, Hf106–O122, Hf107–F128 and O121–W127 formed"}, {"state": "the saddle", "is": "a saddle", "energy_eV": -1.78, "lengths_Å": {"H124–F128": 1.44, "W127–O109": 2.04, "O121–H124": 1.04, "W127–F128": 3.1}, "angles_deg": {"O121–H124–F128": 153, "W127–F128–H124": 47, "F128–W127–O109": 62}, "imaginary_wavenumber_per_cm": 81, "stiff_vibrations_per_cm": [2521], "bonded_neighbours_Å": {"O109": "W127 2.04, Hf107 2.18, Hf97 2.20", "O121": "H124 1.04, W127 1.81", "H124": "O121 1.04", "W127": "O121 1.81, O109 2.04, F129 1.85, F130 1.86, F132 1.87, F131 2.03, F133 2.09", "F128": "Hf107 2.08"}, "bader_charges_e": {"O109": -1.3, "O121": -1.06, "H124": 0.68, "W127": 3.36, "F128": -0.77}, "gap_eV": {"r²SCAN+rVV10": 3.02, "HSE06-D3(BJ)": 4.13}, "dipole_e_Å": -0.46, "other_bonds_since_the_reactants": "Hf97–F133, Hf100–F131, Hf107–F128 and O121–W127 formed, and Hf97–O121 and Hf100–O109 parted"}, {"state": "intermediate 1", "is": "a minimum", "energy_eV": -1.99, "lengths_Å": {"H124–F128": 1.38, "W127–O109": 1.93, "O121–H124": 1.04, "W127–F128": 3.18}, "other_bonds_since_the_reactants": "Hf97–F133, Hf100–F131, Hf107–F128 and O121–W127 formed, and W127–F133 lengthened by over a fifth, and Hf97–O121 parted"}, {"state": "the path's end", "is": "a minimum", "energy_eV": -2.18, "lengths_Å": {"H124–F128": 1.0, "W127–O109": 2.01, "O121–H124": 1.44, "W127–F128": 3.24}, "stiff_vibrations_per_cm": [2515], "bonded_neighbours_Å": {"O109": "W127 2.01, Hf107 2.23, Hf97 2.29", "O121": "W127 1.73", "H124": "F128 1.00", "W127": "O121 1.73, O109 2.01, F132 1.86, F129 1.90, F130 1.92, F131 2.09, F133 2.16", "F128": "H124 1.00, Hf107 2.29"}, "bader_charges_e": {"O109": -1.31, "O121": -0.92, "H124": 0.73, "W127": 3.29, "F128": -0.77}, "gap_eV": {"r²SCAN+rVV10": 3.34, "HSE06-D3(BJ)": 4.45}, "dipole_e_Å": -0.51, "other_bonds_since_the_reactants": "Hf97–F133, Hf100–F131, Hf106–O122, Hf107–F128 and O121–W127 formed, and Hf97–O121 and Hf100–O109 parted"}, {"state": "the surface after the step", "is": "a minimum", "lengths_Å": {"W127–O109": 1.94}, "bonded_neighbours_Å": {"O109": "W127 1.94, Hf97 2.14, Hf107 2.15", "O121": "W127 1.68", "W127": "O121 1.68, O109 1.94, F132 1.85, F129 1.85, F133 2.12, F130 2.18, F131 2.22"}, "bader_charges_e": {"O109": -1.27, "O121": -0.79, "W127": 3.21}, "gap_eV": {"r²SCAN+rVV10": 3.91, "HSE06-D3(BJ)": 5.05}, "band_edges_from_the_vacuum_eV": {"r²SCAN+rVV10": {"highest_filled": -7.7, "lowest_empty": -3.79}, "HSE06-D3(BJ)": {"highest_filled": -8.46, "lowest_empty": -3.41}}, "dipole_e_Å": -0.48, "other_bonds_since_the_reactants": "Hf97–F133, Hf100–F131, Hf106–O122, Hf107–F130 and O121–W127 formed, and W127–F131 lengthened by over a fifth, and Hf97–O121 and Hf100–O109 parted"}, {"state": "the leaving gas", "is": "a molecule of HF", "lengths_Å": {"H124–F128": 0.92}, "stiff_vibrations_per_cm": [4091], "bonded_neighbours_Å": {"H124": "F128 0.92", "F128": "H124 0.92"}, "bader_charges_e": {"H124": 0.72, "F128": -0.72}, "homo_lumo_gap_eV": {"r²SCAN+rVV10": 9.74, "HSE06-D3(BJ)": 10.74}}]}, "structures": {"about": "Positions in Å of the reacting groups and the atoms that hold them, with the vacuum along +z. The slab is periodic in its plane, so two bonded atoms may be printed a cell apart. The minima and saddles are r²SCAN+rVV10's.", "the path's start": "Hf97 -3.63 9.36 14.80; Hf100 -1.08 6.80 14.90; Hf107 -0.52 11.01 15.16; O109 -1.48 9.01 15.66; O121 -3.38 10.15 16.91; H124 -3.31 11.06 17.24; W127 -1.91 8.94 17.58; F128 -1.02 10.84 17.17; F129 -2.57 7.76 18.84; F130 -0.17 8.89 18.24; F131 -1.13 7.10 17.05; F132 -2.21 10.07 19.04; F133 -3.40 7.93 16.63", "the saddle": "Hf97 -3.63 9.36 14.75; Hf100 -1.06 6.69 14.90; Hf107 -0.57 11.00 15.22; O109 -1.76 9.30 15.91; O121 -2.64 10.54 18.00; H124 -1.84 11.17 17.79; W127 -2.07 8.82 17.86; F128 -0.54 11.44 17.25; F129 -3.21 7.67 18.76; F130 -0.22 8.71 17.76; F131 -1.73 7.05 16.93; F132 -1.50 9.03 19.63; F133 -3.86 8.68 16.79", "the path's end": "Hf97 -3.62 9.37 14.74; Hf100 -1.05 6.72 14.89; Hf107 -0.54 10.98 15.21; O109 -1.67 9.19 15.92; O121 -2.35 10.19 18.50; H124 -1.35 11.10 17.99; W127 -2.06 8.63 17.81; F128 -0.64 11.52 17.43; F129 -3.41 7.30 18.00; F130 -0.18 8.98 17.97; F131 -1.12 6.96 16.98; F132 -1.63 7.85 19.45; F133 -3.89 9.17 16.80"}, "notes_on_the_results": {"doubts": ["What leaves is still bonded at the path's end (Hf107–F128), yet its leaving costs little or nothing. The surface's rearrangement afterwards probably hides that cost, so the desorption energy and the largest rise may be far too low.", "By the path's start, Hf106–O122 formed too. The equation doesn't show that, and the energies include it.", "By intermediate 1, Hf97–F133 and O121–W127 formed, and W127–F133 lengthened by over a fifth too. The equation doesn't show that, and the energies include it.", "By the surface after the step, Hf100–F131 formed, and W127–F131 lengthened by over a fifth too. The equation doesn't show that, and the energies include it.", "In the surface after the step the gas's fragment has pulled O121 away from the atoms that held it. The equation doesn't show that, and the energies include it.", "In the lowest product the gas's fragment has pulled O121 away from the atoms that held it. The equation doesn't show that, and the energies include it."]}, "run_times": ["search for the step's paths with the learned potential PET-MAD and D3(BJ) (133 atoms): 6,927 s on 16 vCPUs (AMD EPYC).", "first guesses at the step's saddles with the learned potential PET-MAD and D3(BJ) (133 atoms): 647 s on 16 vCPUs (AMD EPYC).", "searches for saddles and their ends with a learned potential, and not DFT, 3 runs (133 atoms): 35 to 564 s each on one shared H100.", "turning groups about their bonds, with no energies: 3 s on 4 vCPUs (AMD EPYC).", "relaxations with a learned potential, and not DFT, 2 runs (131 to 133 atoms): 43 to 44 s each on one shared H100.", "checks of the proposed structures with the learned potential PET-MAD and D3(BJ), 2 runs (133 atoms): 32 to 551 s each on 8 vCPUs (AMD EPYC).", "r²SCAN+rVV10 relaxation in our DFT code, with the learned potential PET-MAD choosing the steps, 9 runs (126 to 133 atoms): 56 to 286 s each on 16 vCPUs (AMD EPYC).", "r²SCAN+rVV10 single point in our DFT code, with a search for lower electronic states, 13 runs (126 to 133 atoms): 119 to 201 s each on 16 vCPUs (AMD EPYC).", "r²SCAN+rVV10 relaxation of a molecule in our DFT code, with the learned potential PET-MAD choosing the steps, 2 runs (2 to 7 atoms): 16 to 19 s each on 8 vCPUs (AMD EPYC, Intel Xeon).", "r²SCAN+rVV10 single point of a molecule in our DFT code, with a search for lower electronic states, 2 runs (2 to 7 atoms): 25 to 31 s each on 8 vCPUs (AMD EPYC, Intel Xeon).", "r²SCAN+rVV10 search for saddles and their ends in our DFT code, with the learned potential PET-MAD choosing the steps (133 atoms): 1,410 s on 16 vCPUs (AMD EPYC).", "search for the lowest product with the learned potential PET-MAD and D3(BJ) (133 atoms): 570 s on 16 vCPUs (AMD EPYC).", "rev-vdW-DF2 single point in our DFT code, with a search for lower electronic states, 2 runs (126 to 131 atoms): 82 to 93 s each on 16 vCPUs (AMD EPYC).", "RPBE single point in our DFT code, with a search for lower electronic states, 2 runs (126 to 131 atoms): 79 to 89 s each on 16 vCPUs (AMD EPYC, Intel Xeon).", "HSE06-D3(BJ) single point in our DFT code, with a search for lower electronic states, 2 runs (126 to 131 atoms): 23 s each on one H200.", "ωB97M-V single point in our DFT code, with a search for lower electronic states (131 atoms): 64 s on one H100.", "rev-vdW-DF2 single point of a molecule in our DFT code, with a search for lower electronic states, 2 runs (2 to 7 atoms): 14 to 19 s each on 8 vCPUs (AMD EPYC).", "RPBE single point of a molecule in our DFT code, with a search for lower electronic states, 2 runs (2 to 7 atoms): 11 to 13 s each on 8 vCPUs (AMD EPYC).", "HSE06-D3(BJ) single point of a molecule in our DFT code, with a search for lower electronic states (7 atoms): 12 s on one H200.", "ωB97M-V single point of a molecule in our DFT code, with a search for lower electronic states (7 atoms): 14 s on one H200.", "HSE06-D3(BJ) single point of a molecule in our DFT code, with a search for lower electronic states (2 atoms): 16 s on 8 vCPUs (AMD EPYC).", "ωB97M-V single point of a molecule in our DFT code, with a search for lower electronic states (2 atoms): 59 s on 8 vCPUs (AMD EPYC).", "ωB97M-V single point in our DFT code, with a search for lower electronic states (126 atoms): 55 s on one H200.", "rev-vdW-DF2 single points on 4 structures in our DFT code, with a search for lower electronic states (133 atoms): 358 s on 16 vCPUs (AMD EPYC).", "RPBE single points on 4 structures in our DFT code, with a search for lower electronic states (133 atoms): 259 s on 16 vCPUs (AMD EPYC).", "HSE06-D3(BJ) single points on 4 structures in our DFT code, with a search for lower electronic states (133 atoms): 92 s on one H200.", "ωB97M-V single points on 4 structures in our DFT code, with a search for lower electronic states (133 atoms): 215 s on one H200.", "r²SCAN+rVV10 force constants by finite differences in our DFT code, 5 runs (126 to 133 atoms): 504 to 1,307 s each on 16 vCPUs (AMD EPYC).", "r²SCAN+rVV10 force constants by finite differences in our DFT code, 2 runs (2 to 7 atoms): 38 to 131 s each on 8 vCPUs (AMD EPYC)."]}